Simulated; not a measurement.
{"series": "5.54 guests per nm² at the asymmetric 52.2° boundary (3 -4 0)/(2 -11 10) (Σ75) of Rh (fcc)", "what_changes": "the guest", "about": "These values are gathered from the members' own records, and the series may have further members that aren't given here. A pair of members is compared in the methods that have both. The methods disagree on it if two put it in opposite orders, each by more than any stated margin, and it's otherwise too close to tell if one is within that margin. Signs are counted likewise. A percentage is null where the mean size is within the margin. Agreement between methods doesn't show that they're right.", "quantities": [{"quantity": "the added specific resistance at 300 K, in fΩ m²", "methods_and_checks": ["Plane-wave DFT, of one flat boundary in a small repeat, which r²SCAN relaxed from learned potentials' proposals. Clean, it has about 0.41 fΩ m² in r²SCAN. A resistance is from the Landauer transmission, and leaves out the perfect crystals' ballistic one. We found no usable measurement of what a known amount of an impurity adds to a boundary's resistance. On elemental metals' clean boundaries this method missed its lab check, as in earlier studies, since real polycrystals resisted up to several times as much. These energies haven't been compared with measurements."], "members": [{"member": "C", "note": "The host has changed its form, which the added resistance includes. With the guests taken out again, r²SCAN relaxes it to 0.35 eV a repeat above the clean form, where it has 0.426 fΩ m² against the clean form's 0.414. Fewer than two of the independent searches ended on a form that r²SCAN puts within 0.03 J/m² of this one, so a lower one may well exist.", "r²SCAN": 0.099, "PBEsol": 0.096, "LAK": 0.103}, {"member": "O", "note": "The host has changed its form, which the added resistance includes. With the guests taken out again, r²SCAN relaxes it to 1.56 eV a repeat above the clean form, where it has 0.4 fΩ m² against the clean form's 0.414.", "r²SCAN": 0.124, "PBEsol": 0.107, "LAK": 0.141}], "agreement": {"margin": 0.006, "all methods": {"on_each_member's_sign": {"agree": 2, "disagree": 0}, "on_each_pair's_order": {"agree": 1, "disagree": 0}}, "PBEsol against r²SCAN": {"on_each_member's_sign": {"agree": 2, "disagree": 0}, "on_each_pair's_order": {"agree": 1, "disagree": 0}, "mean_difference": -0.01, "mean_absolute_difference_as_percent_of_the_mean_size": 9.0, "mean_absolute_difference_in_changes_between_members_as_percent_of_their_mean_size": 56.0}, "LAK against r²SCAN": {"on_each_member's_sign": {"agree": 2, "disagree": 0}, "on_each_pair's_order": {"agree": 1, "disagree": 0}, "mean_difference": 0.0105, "mean_absolute_difference_as_percent_of_the_mean_size": 9.4, "mean_absolute_difference_in_changes_between_members_as_percent_of_their_mean_size": 52.0}}}, {"quantity": "the segregation energy from the bulk, in eV for each guest, which favours the boundary if negative", "methods_and_checks": ["Plane-wave DFT, of one flat boundary in a small repeat, which r²SCAN relaxed from learned potentials' proposals. Clean, it has about 0.41 fΩ m² in r²SCAN. A resistance is from the Landauer transmission, and leaves out the perfect crystals' ballistic one. We found no usable measurement of what a known amount of an impurity adds to a boundary's resistance. On elemental metals' clean boundaries this method missed its lab check, as in earlier studies, since real polycrystals resisted up to several times as much. These energies haven't been compared with measurements."], "members": [{"member": "C", "note": "The host has changed its form, which the added resistance includes. With the guests taken out again, r²SCAN relaxes it to 0.35 eV a repeat above the clean form, where it has 0.426 fΩ m² against the clean form's 0.414. Fewer than two of the independent searches ended on a form that r²SCAN puts within 0.03 J/m² of this one, so a lower one may well exist.", "r²SCAN": -0.7, "PBEsol": -0.68, "RPBE": -0.56}, {"member": "O", "note": "The host has changed its form, which the added resistance includes. With the guests taken out again, r²SCAN relaxes it to 1.56 eV a repeat above the clean form, where it has 0.4 fΩ m² against the clean form's 0.414.", "r²SCAN": -1.88, "PBEsol": -2.03, "RPBE": -1.81}], "agreement": {"margin": 0.1, "all methods": {"on_each_member's_sign": {"agree": 2, "disagree": 0}, "on_each_pair's_order": {"agree": 1, "disagree": 0}}, "PBEsol against r²SCAN": {"on_each_member's_sign": {"agree": 2, "disagree": 0}, "on_each_pair's_order": {"agree": 1, "disagree": 0}, "mean_difference": -0.065, "mean_absolute_difference_as_percent_of_the_mean_size": 6.6, "mean_absolute_difference_in_changes_between_members_as_percent_of_their_mean_size": 14.4}, "RPBE against r²SCAN": {"on_each_member's_sign": {"agree": 2, "disagree": 0}, "on_each_pair's_order": {"agree": 1, "disagree": 0}, "mean_difference": 0.105, "mean_absolute_difference_as_percent_of_the_mean_size": 8.1, "mean_absolute_difference_in_changes_between_members_as_percent_of_their_mean_size": 5.9}}}]}